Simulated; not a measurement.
{"formula": "CsNaZnTe2", "space_group": "C2/c", "property": "effective masses", "method": {"name": "r²SCAN+rVV10 without spin–orbit coupling or phonons, as the bare bands' conductivity masses, averaged over each edge's carriers at 300 K", "program": "The DFT code and BoltzTraP2 26.3.1", "known_error": "In our tests against HSE06 with spin–orbit coupling, r²SCAN's mean masses were 8% off for the electrons of 12 semiconductors and 13% off for the holes of nine, which were mostly too light."}, "notes": ["A carrier's mass is the harmonic mean over directions.", "The distance to the next band is the least at one k-point, among the states within 0.1 eV of the edge.", "Spin–orbit coupling on its heavy atoms can change the masses markedly.", "The remaining notes are on the crystal's structure and ground state.", "The gap in r²SCAN+rVV10 is typically 20 to 30% too narrow, by our tests.", "With spin–orbit coupling a gap in r²SCAN+rVV10 is usually too narrow, so it needn't be nearer the real one than the gap without."], "values": {"electron_mass_mₑ": 0.4, "electron_masses_by_direction_mₑ": {"along c": 0.32, "normal to the bc plane": 0.39, "along b": 0.55}, "electron_density_of_states_mass_mₑ": 0.44, "effective_density_of_conduction_states_at_300_K_per_cm3": 7.2e+18, "conduction_bottom_at": "Γ", "distance_to_the_next_conduction_band_eV": 0.37, "hole_mass_mₑ": 0.86, "hole_masses_by_direction_mₑ": {"at 10° from a": 0.47, "along b": 1.2, "at 10° from the normal to the ab plane": 1.9}, "hole_density_of_states_mass_mₑ": 0.93, "effective_density_of_valence_states_at_300_K_per_cm3": 2.2e+19, "valence_top_at": "Γ", "distance_to_the_next_valence_band_eV": 0.02}, "structure": {"cell": {"a": 8.818, "b": 13.281, "c": 7.204, "beta": 121.72}, "sites": [["Cs", "4e", 0, 0.1232, 0.25], ["Na", "4e", 0, 0.7556, 0.25], ["Zn", "4e", 0, 0.5007, 0.25], ["Te", "8f", 0.1835, 0.3918, 0.1237]], "relaxed_in": "r²SCAN+rVV10", "starting_structure": "a calculated one, made by putting other elements into a structure from the Materials Project or the Crystallography Open Database and relaxing it with the learned potential PET-OMat"}, "ground_state": {"method": "r²SCAN+rVV10", "program": "dft", "energy_above_hull_meV_per_atom": 24, "magnetic_order": "none"}, "run_times": {"this_property": ["r²SCAN+rVV10 single point with band energies, 6 runs (10 atoms, 36 k-points): from 9 s (bands at 182 k-points) to 33 s (bands at 320 k-points) on 16 vCPUs, summing to 2.0 min.", "BoltzTraP2, band interpolation and Boltzmann transport (10 atoms, 6 bands, 751 irreducible k-points): 30 s on 4 vCPUs (Intel Xeon).", "Together these used 34 vCPU-minutes."]}}